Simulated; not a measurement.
{"formula": "HgZnSe2", "space_group": "I-42d", "property": "point defect", "of": {"defect": "Zn on Hg's site"}, "method": {"name": "HSE06 supercell at one k-point, with the atoms held where r²SCAN+rVV10 left them after a search in PBEsol, and corrected for its size", "program": "VASP 6.6.1, with our DFT code for the band gap and the permittivities, and pydefect 0.10.1 for the correction"}, "notes": ["An electron that might trap itself beside it wasn't sought. Only the nearest neighbours are listed, so longer bonds may be left out."], "caution": "Some of these results are doubtful; see the notes after them.", "structure": {"cell": {"a": 5.914, "c": 11.631}, "sites": [["Hg", "4a", 0, 0, 0], ["Zn", "4b", 0, 0, 0.5], ["Se", "8d", 0.2815, 0.25, 0.125]], "relaxed_in": "r²SCAN+rVV10", "starting_structure": "a calculated one from the Alexandria database"}, "values": {"host_band_gap_eV": 1.0, "stable_charges": [0], "transition_levels": []}, "ground_state": {"method": "r²SCAN+rVV10", "program": "our DFT code", "energy_above_hull_meV_per_atom": 17, "magnetic_order": "none"}, "notes_on_the_results": {"notes": ["Charges from +2 to −2 were calculated, in a supercell of 48 atoms whose images lie 11.0 Å apart. There, at one mean-value k-point, away from Γ, VASP relaxed 17 defect structures with PBEsol, and then, with r²SCAN+rVV10, the best at each charge that the defect held. A relaxation stops, often at its first step in the second functional, once it is predicted to gain under 4 meV more in the first or 8 meV in the second, and that gain is counted. One that runs out of steps may have up to 50 meV left. The size correction (after Kumagai and Oba) uses a static permittivity of 14.5 to 17.3 by axis, from our DFT code's perturbation theory with r²SCAN. That functional gives this crystal a direct gap of only 0.48 eV, so the permittivity is a rough one, from a coarse k-mesh that avoids the points of high symmetry.", "VASP then ran HSE06 on one of the defect's structures and on the perfect cell, with the atoms held. Those are the states that were stable in r²SCAN or might become so, and the hybrid hasn't tested any other charge. The valence-band top is the perfect cell's highest level, moved by r²SCAN's step from its k-point to the true top, and the gap of 1.0 eV is HSE06's by our DFT code. These values leave out spin–orbit coupling, which narrows the ground state's gap by 0.08 eV.", "The defect is neutral at every Fermi level, with no level found in the gap. No positive state was found to be stable in the gap. No negative state was found to be stable in the gap.", "Counting from the valence-band top, the study from r²SCAN+rVV10's energies, in the same gap, has no level in the gap.", "At a charge of 0, it has 4 Se at 2.49 Å, where Hg had 4 Se at 2.66 Å.", "The remaining notes are on the crystal's structure and ground state.", "Only estimates put some other structures of this formula higher, so one may still be lower. They rest partly on a stored DFT result in our DFT code's r²SCAN, shifted by a fit to the scale of our DFT code's r²SCAN+rVV10, and partly on a structure that a learned potential relaxed, and DFT didn't.", "In r²SCAN+rVV10, a gap as narrow as this crystal's is often half the real one, or less."], "on_the_method": {"known_error": "This sort of defect wasn't checked systematically, but donors' levels deeper than 0.1 eV were 0.3 eV from measured ones on average, and anion vacancies' 0.5 eV."}}, "run_times": {"this_property": ["Our DFT code, r²SCAN single point, 2 runs (8 atoms): 8 s (75 k-points) and 15 s (200 k-points) on 4 vCPUs (AMD EPYC).", "Our DFT code, r²SCAN single point with band energies, 2 runs (8 atoms, 147 k-points): 8 s (bands at 3 k-points) and 23 s (bands at 70 k-points) on 4 vCPUs (AMD EPYC).", "Our DFT code, HSE06 single point (8 atoms, 75 k-points): 44 s on 16 vCPUs (Intel Xeon).", "Our DFT code, r²SCAN single point with band energies (8 atoms, 5×5×5 k-mesh, bands at 4 k-points): 14 s on 4 vCPUs (Intel Xeon).", "Our DFT code, r²SCAN DFPT permittivity and Born charges with their ground state (8 atoms, 75 k-points): 23 min on 4 vCPUs (Intel Xeon).", "Our DFT code, r²SCAN DFPT Γ-point phonons with their ground state (8 atoms, 75 k-points): 12 min on 16 vCPUs (Intel Xeon).", "pydefect, finite-size charge corrections, 14 runs: 2 to 3 s each on 4 vCPUs, summing to 29 s.", "Its runs, timed or not, include those on the perfect crystal, and the semilocal search for the defect's structures."]}}